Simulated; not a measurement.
{"formula": "CaFePuO6", "space_group": "P-31c", "property": "refractive index and optical absorption", "method": {"name": "r²SCAN+U by independent particles, moved to HSE06's gap, without excitons, local fields, phonons or spin–orbit coupling", "program": "dft", "known_error": "We have no test on magnets, and in our tests on 54 other crystals with direct gaps over 1.2 eV, it missed the refractive index measured below the gap by 3% on average."}, "notes": ["In a magnet one shift for all transitions is crude, and those within an ion's own shell, which colour many such crystals, are missing. With Pu, spin–orbit coupling could lower the edge by anything from almost nothing to about 1.2 eV, and no value from this spectrum is corrected for that. If p, d or f levels of Pu form a band edge, spin–orbit coupling mixes them, which can brighten a weak or forbidden transition, though not one that parity forbids. r²SCAN+U misplaces the f levels of Pu, so the transitions from or to them are unreliable.", "Spin–orbit coupling, which is left out, splits a partly filled f shell, and may change the gap and this spectrum markedly.", "The onsets share the error of HSE06's gap. We have no test on such magnets, and in our tests on four magnetic dioxides of actinides HSE06 missed the measured gap by 0.3 eV on average.", "Coordinates of k are in the reciprocal axes of the conventional cell.", "The remaining notes are on the crystal's structure and ground state.", "A partly filled 5f shell has several states in r²SCAN, and a calculation can end in one that is up to 0.1 eV per atom above the lowest, with another gap and another ranking of the magnetic orders.", "r²SCAN puts the filled 5f levels of plutonium too high and the empty ones too low, so the real gap may be much wider than r²SCAN's, as it was by 1.5 to 2 eV in our tests of three dioxides.", "With spin–orbit coupling a gap in r²SCAN+U is usually too narrow, so it needn't be nearer the real one than the gap without.", "r²SCAN+U can choose the wrong magnetic order, or give one to a crystal that really has none."], "caution": "The crystal's structure or ground state is in some doubt; see the notes after the results.", "values": {"refractive_index_at_long_wavelengths": 2.27, "electronic_permittivity": 5.14, "refractive_index_at_589_nm": 2.45, "refractive_index_at_589_nm_by_polarisation": {"across c": 2.57, "along c": 2.2}, "birefringence_at_long_wavelengths": 0.268, "birefringence_at_589_nm": 0.369, "abbe_number": 5.9, "onset_of_direct_absorption_at_1_per_μm_eV": 2.76, "onset_above_band_gap_eV": 0.06, "onset_of_direct_absorption_at_10_per_μm_eV": 2.81, "direct_absorption_at_589_nm_per_μm": 0, "efficiency_of_an_ideal_solar_cell_0.5_μm_thick_by_direct_absorption_percent": 7.5}, "structure": {"cell": {"a": 5.302, "c": 9.964}, "sites": [["Ca", "2b", 0, 0, 0], ["Fe", "2c", "1/3", "2/3", 0.25], ["Pu", "2d", "2/3", "1/3", 0.25], ["O", "12i", 0.0039, 0.3632, 0.6417]], "relaxed_in": "r²SCAN+U (U = 2.5 eV on Fe)", "starting_structure": "a calculated one from the Alexandria database"}, "ground_state": {"method": "r²SCAN+U", "program": "dft", "energy_above_hull_meV_per_atom": 54, "magnetic_order": "ferromagnetic", "kind_of_order_is_decided_in_this_method": false}, "notes_on_the_results": {"notes": ["Every transition is moved up by 1.07 eV, which makes the least direct gap 2.76 eV, as in HSE06. The band gap in HSE06 is 2.70 eV, and without phonons nothing is absorbed between the two.", "The transition across r²SCAN+U's least direct gap, at a point near k = (0.65, −0.31, 0.07), is weak: its Kane energy 2|p|²/m is 0.25 eV, as a mean over polarisations (0.38 across c and 0.00 along c). That is summed over the 2 transitions within about 0.03 eV of the lowest. The first transition at that point whose mean Kane energy is 1 eV or more lies 2.66 eV higher. But absorption is strong just above that gap, so the transition across the least direct gap doesn't describe the edge.", "The polarisations' onsets lie close together: their spread, from where one reaches 1 per μm to where all do, is 0.02 eV.", "Up to 10 eV, the mean ε₂, smoothed by 0.1 eV, has peaks of 3.6 at 3.0 eV, 4.4 at 4.2 eV, 7.6 at 6.1 eV and 6.3 at 7.0 eV.", "Sunlight (AM1.5G) offers 4.0 mA/cm² above the band gap of 2.70 eV, of which a film 500 nm thick on a mirror, with no reflection at its front, absorbs 3.4 by direct transitions. With only the radiative loss of a perfect absorber with that gap, a film's efficiency would be 7.5%.", "The remaining notes are on the crystal's structure and ground state.", "The ground state's moments on plutonium are the spins alone, without the orbital moments that spin–orbit coupling brings. The real moments on plutonium, and their order, may be quite different, or they may vanish.", "The magnetic order is undecided, since the lowest states are too close to rank with confidence."]}, "run_times": {"this_property": ["HSE06 single point with band energies, 2 runs (18 atoms, 48 k-points, bands at 4 k-points, spin-polarised): 2.9 to 3.4 min each on 16 vCPUs (AMD EPYC).", "PBEsol+U single point, 2 runs (18 atoms, 12 k-points, spin-polarised): 11 s each on 4 vCPUs (AMD EPYC).", "PBEsol+U search for the lowest filling of the orbitals (18 atoms, 12 k-points, spin-polarised, light settings): 63 s on 4 vCPUs (AMD EPYC).", "r²SCAN+U single point with independent-particle optics, 2 runs (18 atoms, 196 k-points, spin-polarised): 27 s (1 k-point for the optics, 70 empty bands) and 7.5 min (97 empty bands, k·p interpolation between the k-points) on 16 vCPUs (AMD EPYC).", "Together these used 3.9 vCPU-hours."]}}